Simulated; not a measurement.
{"formula": "SrNi", "space_group": "R-3m", "property": "orbital make-up of the electronic states", "method": {"name": "r²SCAN+rVV10, with Löwdin's projections of the states", "program": "our DFT code", "known_error": "In our tests on 61 crystals, our DFT code and VASP agreed within 0.05 eV on a centre and 1 point on a share nine times in ten, but another choice of orbitals often changes a share by 10 to 60% of itself, and typically moves a centre by 0.1 eV, or by 0.3 for an early metal's d and 0.7 for a metal's p."}, "notes": ["Our DFT code projects the states on free atoms' orbitals, made orthogonal by Löwdin's method, and our own script averages over energy, so counts and shares are approximate.", "A shell's centre is the mean energy of the middle 80% of its filled states, over all its element's atoms, and its marks are the means around their 10% and 90% points. Its count includes its share of the bonds, so a formally empty shell has one too.", "Energies are from the Fermi level, and states are counted down to −12 eV. A shell may have gaps between its marks, so its centre is a mean and needn't be a level. Weight in a distant band can pull a mark far out, and the centre too.", "Densities of states are of both spins, and are converged to about 5%, except beside narrow peaks and in dips. Those at the Fermi level are averaged over about 0.1 eV, so beside a steep edge they take in its tail.", "The rest of the states lies in shells that aren't named, such as most elements' outer s, or in no orbital, as between the atoms. Most metals' empty p shells aren't projected on, so their neighbours' counts and shares take in part of that weight.", "The empty d shell of Sr is projected on for the shares, and not for the counts.", "The d shell of Sr is wide enough to take in part of the neighbours' states, so its weight at the Fermi level can be too high."], "caution": "The crystal's structure or ground state is in some doubt; see the notes after the results.", "structure": {"cell": {"a": 4.052, "c": 23.732}, "sites": [["Sr", "6c", 0, 0, 0.0844], ["Ni", "6c", 0, 0, 0.3332]], "relaxed_in": "r²SCAN+rVV10", "starting_structure": "a calculated one from the Alexandria database"}, "values": {"filled_shells": {"Ni 3d": {"electrons_per_atom": 9.1, "centre_eV": -1.7, "lower_mark_eV": -2.7, "upper_mark_eV": -0.6}}, "states_at_the_fermi_level_per_eV_per_atom": 0.44, "mean_states_per_eV_per_atom_in_ranges_from_the_fermi_level": {"−1.5 to 0 eV": 1.51, "−0.3 to 0 eV": 0.64, "0 to 0.3 eV": 0.64, "0 to 1.5 eV": 0.75}, "shares_at_the_fermi_level_percent": {"Sr 4d": 45, "Ni 3d": 31, "the rest": 24}, "states_at_the_fermi_level_per_eV_per_atom_of_its_element": {"Sr 4d": 0.39, "Ni 3d": 0.27}}, "ground_state": {"method": "r²SCAN+rVV10", "program": "our DFT code", "energy_above_hull_meV_per_atom": 8, "magnetic_order": "antiferromagnetic", "kind_of_order_is_decided_in_this_method": false}, "notes_on_the_results": {"notes": ["Within 1.5 eV of the Fermi level the density of states, per eV and atom and averaged over about 0.1 eV, is highest (2.77) at the lower end of that range. Within 1.5 eV of the Fermi level it is lowest (0.44) at the Fermi level.", "The remaining notes are on the crystal's structure and ground state.", "The magnetic order is undecided, since the lowest states are too close to rank with confidence. DFT often gives a metal weak moments that the real one lacks, so this one's may not be real."]}, "run_times": {"this_property": ["Our DFT code, r²SCAN+rVV10 single point with density of states, 2 runs (8 atoms, 10×10×10 k-mesh, 19×19×19 k-mesh for the density of states, spin-polarised): 3.0 to 3.6 min each on 16 vCPUs (Intel Xeon).", "Of these, the runs added for the analysis of the shells (methods run: r²SCAN+rVV10) used 48 vCPU-minutes.", "Of these, the runs added for the analysis of the Fermi level (methods run: r²SCAN+rVV10) used 57 vCPU-minutes.", "A calculation may also rest on runs that weren't added for it."]}}